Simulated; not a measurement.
{"formula": "Fe2CoGa", "space_group": "F-43m", "property": "relaxed structure and ground state", "method": {"name": "rev-vdW-DF2", "program": "VASP 6.6.1", "in_general": "The crystal is relaxed with density functional theory in VASP, a plane-wave PAW code, using rev-vdW-DF2, a nonlocal van der Waals functional, with spin. DFT starts from a learned potential's guess (PET-MAD or PET-OMat) where that lies near the starting structure, and from the starting structure too where the guess goes far. A few collinear magnetic orders are tried wherever a moment survives, and the relaxation keeps the starting symmetry unless such an order lowers it. All this is at 0 K, for perfectly ordered crystals, without zero-point energy, spin–orbit coupling or a Hubbard U. VASP gives the energies, forces and stresses, and our own optimiser moves the atoms and the cell, with the stress corrected for the finite cutoff.", "caveats": ["This functional's exchange is a GGA's, which makes a magnetic insulator's gap far too narrow, or closes it. In our test rev-vdW-DF2 gave NiCl₂ 1.0 eV, where HSE06 gave 4.2."]}, "notes": ["This functional's exchange is a GGA's, which makes a magnetic insulator's gap far too narrow, or closes it. In our test rev-vdW-DF2 gave NiCl₂ 1.0 eV, where HSE06 gave 4.2."], "structure": {"cell": {"a": 5.684}, "sites": [["Fe", "4a", 0, 0, 0], ["Fe", "4c", 0.25, 0.25, 0.25], ["Co", "4b", 0.5, 0.5, 0.5], ["Ga", "4d", 0.75, 0.75, 0.75]], "relaxed_in": "rev-vdW-DF2", "starting_structure": "a calculated one from the Materials Project", "before_relaxation": {"space_group": "F-43m", "cell": {"a": 5.711}, "sites": [["Fe", "4a", 0, 0, 0], ["Fe", "4c", 0.25, 0.25, 0.25], ["Co", "4b", 0.5, 0.5, 0.5], ["Ga", "4d", 0.75, 0.75, 0.75]]}}, "values": {"volume_Å3_per_atom": 11.48, "density_g_per_cm3": 8.69, "formation_energy_eV_per_atom": -0.136, "band_gap_eV": 0.0, "magnetic_order": "ferromagnetic", "net_spin_moment_μB_per_formula_unit": 5.09, "largest_atomic_spin_moment_μB": 2.56}, "notes_on_the_results": {"notes": ["Relaxed Fe₂CoGa: space group F-43m, 4 atoms in the primitive cell, 11.48 Å³ per atom, 8.69 g/cm³", "Neighbours: Fe1 has 4 Fe at 2.46 Å, 4 Ga at 2.46 Å and 6 Co at 2.84 Å. Fe2 has 4 Co at 2.46 Å, 4 Fe at 2.46 Å and 6 Ga at 2.84 Å. Co has 10 Fe (4 at 2.46 and 6 at 2.84 Å) and 4 Ga at 2.46 Å. Ga has 10 Fe (4 at 2.46 and 6 at 2.84 Å) and 4 Co at 2.46 Å.", "Formation energy: −0.136 eV per atom, from ferromagnetic bcc Fe (space group Im-3m), ferromagnetic hcp Co (space group P6_3/mmc) and α-Ga (space group Cmce).", "Magnetism: ferromagnetic, with a net moment of 5.09 μB per formula unit (μ₀M = 1.292 T). The moments within atomic spheres, whose radii are about 0.4 of each atom's shortest bond and so grow with it, are Fe1 1.65, Fe2 2.56, Co 1.07, Ga −0.05 μB.", "This is the lowest state found from 17 collinear starts. On the structure relaxed from parallel spins, rougher runs with fewer k-points give the states these energies in meV per Fe or Co atom, by the share of pairs that are opposed: parallel, 0; 1/4 of Fe1–Fe2 at 2.46 Å and 1/3 of Co–Fe1 at 2.84 Å (0.8 μB on Co), +79; 1/4 of Fe1–Fe2 at 2.46 Å and half of Co–Fe1 at 2.84 Å (0.8 μB on Co), +84. With each relaxed and with the full k-points, the best other state lies 82 meV per Fe or Co atom higher. The list leaves out further states, from +120 up.", "Band gap (rev-vdW-DF2): none, so it is a metal. The density of states at the Fermi level, averaged over about 0.1 eV, is 0.84 per eV per atom. Its spin polarisation is 41%, in favour of the minority spin."]}, "run_times": {"this_calculation": ["The learned potential PET-OMat, first guess at the structure, which DFT may not use (4 atoms): 11 s on 4 vCPUs (AMD EPYC).", "VASP, rev-vdW-DF2 single point, 19 runs: from 21 s (4 atoms, 5×5×5 k-mesh, spin-polarised, light settings) to 53 min (8 atoms, 256 k-points, spin-polarised, light settings) on 16 vCPUs, summing to 2.3 h.", "VASP, rev-vdW-DF2 single point (16 atoms, 128 k-points, spin-polarised, light settings): 88 min on 32 vCPUs (AMD EPYC).", "The learned potential PET-OMat, finite-difference Hessian to precondition DFT's relaxation, 4 runs: from 6 s (4 atoms) to 12 s (8 atoms) on 4 vCPUs (AMD EPYC), summing to 35 s.", "VASP, rev-vdW-DF2 relaxation, 4 runs (spin-polarised, 3 steps): from 92 s (4 atoms, 432 k-points) to 12 min (8 atoms, 256 k-points) on 16 vCPUs, summing to 27 min.", "VASP, rev-vdW-DF2 single point with band energies (4 atoms, 13×13×13 k-mesh, bands at 96 k-points, spin-polarised): 93 s on 16 vCPUs (AMD EPYC).", "Together these used 92 vCPU-hours."]}}